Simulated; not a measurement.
{"series": "Responses to fields and strains: GaN with 4 X on cation sites and 4 Si on cation sites, in a cell of 48 formula units, as a film at -2% strain", "what_changes": "the element X", "about": "These values are gathered from the members' own records, and the series may have further members that aren't given here. A pair of members is compared in the methods that have both. The methods disagree on it if two put it in opposite orders, each by more than any stated margin, and it's otherwise too close to tell if one is within that margin. Signs are counted likewise. A percentage is null where the mean size is within the margin. Agreement between methods doesn't show that they're right.", "quantities": [{"quantity": "the wurtzite phase's static permittivity along c", "methods_and_checks": ["DFT, for one domain at 0 K, from structures that the learned potential PET-MAD proposed. Each functional has its own relaxations. Against measurements, the static permittivity of stress-free cells in r²SCAN+rVV10 had errors of +0 to +1% (2 values) in GaN."], "members": [{"member": "Mg", "r²SCAN+rVV10": 10.36, "r²SCAN": 10.47, "PBEsol": 11.0, "LDA": 10.56}, {"member": "Ca", "r²SCAN+rVV10": 10.88, "r²SCAN": 10.98, "PBEsol": 11.55, "LDA": 11.1}, {"member": "Zn", "r²SCAN+rVV10": 10.65, "r²SCAN": 10.76, "PBEsol": 11.32, "LDA": 10.84}], "agreement": {"margin": 0.05, "all methods": {"on_each_member's_sign": {"agree": 3, "disagree": 0}, "on_each_pair's_order": {"agree": 3, "disagree": 0}}, "r²SCAN against r²SCAN+rVV10": {"on_each_member's_sign": {"agree": 3, "disagree": 0}, "on_each_pair's_order": {"agree": 3, "disagree": 0}, "mean_difference": 0.107, "mean_absolute_difference_as_percent_of_the_mean_size": 1.0, "mean_absolute_difference_in_changes_between_members_as_percent_of_their_mean_size": 1.9}, "PBEsol against r²SCAN+rVV10": {"on_each_member's_sign": {"agree": 3, "disagree": 0}, "on_each_pair's_order": {"agree": 3, "disagree": 0}, "mean_difference": 0.66, "mean_absolute_difference_as_percent_of_the_mean_size": 6.2, "mean_absolute_difference_in_changes_between_members_as_percent_of_their_mean_size": 5.8}, "LDA against r²SCAN+rVV10": {"on_each_member's_sign": {"agree": 3, "disagree": 0}, "on_each_pair's_order": {"agree": 3, "disagree": 0}, "mean_difference": 0.203, "mean_absolute_difference_as_percent_of_the_mean_size": 1.9, "mean_absolute_difference_in_changes_between_members_as_percent_of_their_mean_size": 5.8}}}, {"quantity": "the wurtzite phase's e33, in C/m²", "methods_and_checks": ["DFT, for one domain at 0 K, from structures that the learned potential PET-MAD proposed. Each functional has its own relaxations. This quantity wasn't checked against measurements in GaN."], "members": [{"member": "Mg", "r²SCAN+rVV10": 0.57, "r²SCAN": 0.5, "PBEsol": 0.54, "LDA": 0.62}, {"member": "Ca", "r²SCAN+rVV10": 0.48, "r²SCAN": 0.41, "PBEsol": 0.45, "LDA": 0.53}, {"member": "Zn", "r²SCAN+rVV10": 0.52, "r²SCAN": 0.45, "PBEsol": 0.49, "LDA": 0.57}], "agreement": {"margin": 0.015, "all methods": {"on_each_member's_sign": {"agree": 3, "disagree": 0}, "on_each_pair's_order": {"agree": 3, "disagree": 0}}, "r²SCAN against r²SCAN+rVV10": {"on_each_member's_sign": {"agree": 3, "disagree": 0}, "on_each_pair's_order": {"agree": 3, "disagree": 0}, "mean_difference": -0.07, "mean_absolute_difference_as_percent_of_the_mean_size": 13.4, "mean_absolute_difference_in_changes_between_members_as_percent_of_their_mean_size": 0.0}, "PBEsol against r²SCAN+rVV10": {"on_each_member's_sign": {"agree": 3, "disagree": 0}, "on_each_pair's_order": {"agree": 3, "disagree": 0}, "mean_difference": -0.03, "mean_absolute_difference_as_percent_of_the_mean_size": 5.7, "mean_absolute_difference_in_changes_between_members_as_percent_of_their_mean_size": 0.0}, "LDA against r²SCAN+rVV10": {"on_each_member's_sign": {"agree": 3, "disagree": 0}, "on_each_pair's_order": {"agree": 3, "disagree": 0}, "mean_difference": 0.05, "mean_absolute_difference_as_percent_of_the_mean_size": 9.6, "mean_absolute_difference_in_changes_between_members_as_percent_of_their_mean_size": 0.0}}}, {"quantity": "the wurtzite phase's d33 with its plane clamped, in pm/V", "methods_and_checks": ["DFT, for one domain at 0 K, from structures that the learned potential PET-MAD proposed. Each functional has its own relaxations. This quantity wasn't checked against measurements in GaN."], "members": [{"member": "Mg", "r²SCAN+rVV10": 1.34, "r²SCAN": 1.2, "PBEsol": 1.36, "LDA": 1.44}, {"member": "Ca", "r²SCAN+rVV10": 1.25, "r²SCAN": 1.09, "PBEsol": 1.26, "LDA": 1.36}, {"member": "Zn", "r²SCAN+rVV10": 1.19, "r²SCAN": 1.04, "PBEsol": 1.19, "LDA": 1.27}], "agreement": {"margin": 0.05, "all methods": {"on_each_member's_sign": {"agree": 3, "disagree": 0}, "on_each_pair's_order": {"agree": 2, "disagree": 0, "too_close_to_tell": 1}}, "r²SCAN against r²SCAN+rVV10": {"on_each_member's_sign": {"agree": 3, "disagree": 0}, "on_each_pair's_order": {"agree": 2, "disagree": 0, "too_close_to_tell": 1}, "mean_difference": -0.15, "mean_absolute_difference_as_percent_of_the_mean_size": 11.9, "mean_absolute_difference_in_changes_between_members_as_percent_of_their_mean_size": 13.3}, "PBEsol against r²SCAN+rVV10": {"on_each_member's_sign": {"agree": 3, "disagree": 0}, "on_each_pair's_order": {"agree": 3, "disagree": 0}, "mean_difference": 0.01, "mean_absolute_difference_as_percent_of_the_mean_size": 0.8, "mean_absolute_difference_in_changes_between_members_as_percent_of_their_mean_size": 13.3}, "LDA against r²SCAN+rVV10": {"on_each_member's_sign": {"agree": 3, "disagree": 0}, "on_each_pair's_order": {"agree": 3, "disagree": 0}, "mean_difference": 0.0967, "mean_absolute_difference_as_percent_of_the_mean_size": 7.7, "mean_absolute_difference_in_changes_between_members_as_percent_of_their_mean_size": 20.0}}}, {"quantity": "the wurtzite phase's thickness coupling kt², in %", "methods_and_checks": ["DFT, for one domain at 0 K, from structures that the learned potential PET-MAD proposed. Each functional has its own relaxations. This quantity wasn't checked against measurements in GaN."], "members": [{"member": "Mg", "r²SCAN+rVV10": 0.8, "r²SCAN": 0.6, "PBEsol": 0.8, "LDA": 0.9}, {"member": "Ca", "r²SCAN+rVV10": 0.6, "r²SCAN": 0.5, "PBEsol": 0.6, "LDA": 0.7}, {"member": "Zn", "r²SCAN+rVV10": 0.7, "r²SCAN": 0.5, "PBEsol": 0.6, "LDA": 0.7}], "agreement": {"margin": 0.15, "all methods": {"on_each_member's_sign": {"agree": 3, "disagree": 0}, "on_each_pair's_order": {"agree": 0, "disagree": 0, "too_close_to_tell": 3}}, "r²SCAN against r²SCAN+rVV10": {"on_each_member's_sign": {"agree": 3, "disagree": 0}, "on_each_pair's_order": {"agree": 0, "disagree": 0, "too_close_to_tell": 3}, "mean_difference": -0.167, "mean_absolute_difference_as_percent_of_the_mean_size": 23.8, "mean_absolute_difference_in_changes_between_members_as_percent_of_their_mean_size": null}, "PBEsol against r²SCAN+rVV10": {"on_each_member's_sign": {"agree": 3, "disagree": 0}, "on_each_pair's_order": {"agree": 1, "disagree": 0, "too_close_to_tell": 2}, "mean_difference": -0.0333, "mean_absolute_difference_as_percent_of_the_mean_size": 4.8, "mean_absolute_difference_in_changes_between_members_as_percent_of_their_mean_size": null}, "LDA against r²SCAN+rVV10": {"on_each_member's_sign": {"agree": 3, "disagree": 0}, "on_each_pair's_order": {"agree": 1, "disagree": 0, "too_close_to_tell": 2}, "mean_difference": 0.0667, "mean_absolute_difference_as_percent_of_the_mean_size": 9.5, "mean_absolute_difference_in_changes_between_members_as_percent_of_their_mean_size": null}}}, {"quantity": "the wurtzite phase's C33, in GPa", "methods_and_checks": ["DFT, for one domain at 0 K, from structures that the learned potential PET-MAD proposed. Each functional has its own relaxations. Against measurements, the stiffness of stress-free cells in r²SCAN+rVV10 had errors of −2 to +5% (5 values) in GaN."], "members": [{"member": "Mg", "r²SCAN+rVV10": 425.0, "r²SCAN": 419.0, "PBEsol": 401.0, "LDA": 429.0}, {"member": "Ca", "r²SCAN+rVV10": 383.0, "r²SCAN": 377.0, "PBEsol": 362.0, "LDA": 387.0}, {"member": "Zn", "r²SCAN+rVV10": 439.0, "r²SCAN": 432.0, "PBEsol": 415.0, "LDA": 446.0}], "agreement": {"margin": 1.5, "all methods": {"on_each_member's_sign": {"agree": 3, "disagree": 0}, "on_each_pair's_order": {"agree": 3, "disagree": 0}}, "r²SCAN against r²SCAN+rVV10": {"on_each_member's_sign": {"agree": 3, "disagree": 0}, "on_each_pair's_order": {"agree": 3, "disagree": 0}, "mean_difference": -6.33, "mean_absolute_difference_as_percent_of_the_mean_size": 1.5, "mean_absolute_difference_in_changes_between_members_as_percent_of_their_mean_size": 1.8}, "PBEsol against r²SCAN+rVV10": {"on_each_member's_sign": {"agree": 3, "disagree": 0}, "on_each_pair's_order": {"agree": 3, "disagree": 0}, "mean_difference": -23.0, "mean_absolute_difference_as_percent_of_the_mean_size": 5.5, "mean_absolute_difference_in_changes_between_members_as_percent_of_their_mean_size": 5.4}, "LDA against r²SCAN+rVV10": {"on_each_member's_sign": {"agree": 3, "disagree": 0}, "on_each_pair's_order": {"agree": 3, "disagree": 0}, "mean_difference": 5.0, "mean_absolute_difference_as_percent_of_the_mean_size": 1.2, "mean_absolute_difference_in_changes_between_members_as_percent_of_their_mean_size": 5.4}}}]}